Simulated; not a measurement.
{"formula": "NaMn2Mo2O10H3", "space_group": "C2/m", "property": "magnetic ground state among collinear orders", "method": {"name": "r²SCAN+U (U = 1.7 eV on Mn and 2.7 eV on Mo)", "program": "dft", "known_error": "On oxides and halides with a U in our tests, it told rightly whether a magnet has a net moment or is an antiferromagnet in 158 of 184, missed measured ordered moments by 0.3 μB on average, and gave an order to 10 of 11 that really have none. Its competing phases and elements may have used any of our builds. Put on one zero, their energies agreed within 0.13 meV per atom in nine of ten, but about one magnetic run in fifty ended in another state."}, "notes": ["The moments are spins alone, and a site's is that within a sphere whose radius is about 0.4 of its atom's shortest bond.", "In our tests on oxides of divalent Mn or Ni, the gap in r²SCAN with a U was mostly too narrow, by up to 1.8 eV."], "caution": "Some of these results are doubtful; see the notes after them.", "values": {"magnetic_order": "antiferromagnetic", "kind_of_order_is_decided_in_this_method": true, "net_moment_μB_per_formula_unit": 0.0, "site_moments_μB": {"Mn": [4.23, -4.23]}, "list_of_orders": [{"order": "the ground state's order (spins opposed in none of the Mn–Mn pairs at 3.26 Å, all at 4.74 Å and all at 7.04 Å)", "energy_meV_per_magnetic_atom": -6.1}, {"order": "spins opposed in none of the Mn–Mn pairs at 3.26 Å, all at 4.74 Å and none at 7.04 Å", "energy_meV_per_magnetic_atom": -6.0}, {"order": "spins opposed in all of the Mn–Mn pairs at 3.26 Å, all at 4.74 Å and none at 7.04 Å", "energy_meV_per_magnetic_atom": -4.2}, {"order": "spins opposed in all of the Mn–Mn pairs at 3.26 Å, all at 4.74 Å and all at 7.04 Å", "energy_meV_per_magnetic_atom": -4.1}, {"order": "parallel spins", "energy_meV_per_magnetic_atom": 0}]}, "structure": {"cell": {"a": 9.473, "b": 6.529, "c": 7.679, "beta": 115.97}, "sites": [["Na", "2a", 0, 0, 0], ["Mn", "4f", 0.25, 0.25, 0.5], ["Mo", "4i", 0.4149, 0, 0.2057], ["O", "4i", 0.142, 0, 0.5825], ["O", "4i", 0.2573, 0, 0.9774], ["O", "4i", 0.3306, 0, 0.3778], ["O", "8j", 0.0337, 0.2804, 0.2353], ["H", "2c", 0, 0, 0.5], ["H", "4i", 0.1737, 0, 0.7223]], "relaxed_in": "r²SCAN+U (U = 1.7 eV on Mn and 2.7 eV on Mo)", "starting_structure": "a calculated one from the Materials Project"}, "ground_state": {"method": "r²SCAN+U", "program": "dft", "energy_above_hull_meV_per_atom": 0}, "notes_on_the_results": {"notes": ["By their coarse meshes of k-points, the list's energies can be several meV off.", "Spins are parallel out to 3.26 Å, and opposed in all of the Mn–Mn pairs at 4.74 Å and in all at 5.75 Å. The spins form alternating (100) layers, 4.3 Å apart.", "This is the lowest state found from nine collinear starts. The list's distances and energies, per Mn, are from rougher runs with fewer k-points, on the structure relaxed from parallel spins. With the full k-points, and relaxed only where that promised a gain, this state lies 6.1 meV per Mn below parallel spins. Relaxing this order promised next to no gain, so its structure is the one to which the parallel start relaxed. The list leaves out further states, from −2.7 up."]}}